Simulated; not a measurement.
{"formula": "MgZnSe2", "space_group": "Pmn2_1", "property": "point defect", "of": {"defect": "interstitial Se"}, "method": {"name": "HSE06 supercell at one k-point, with the atoms held where r²SCAN+rVV10 left them after a search in PBEsol, and corrected for its size", "program": "VASP 6.6.1, with our DFT code for the band gap and the permittivities, and pydefect 0.10.1 for the correction", "known_error": "This sort of defect wasn't checked systematically, but donors' levels deeper than 0.1 eV were 0.3 eV from measured ones on average, and anion vacancies' 0.5 eV."}, "notes": ["Charges from +2 to −2 were calculated, in a supercell of 48 atoms whose images lie 9.8 Å apart. There, at one mean-value k-point, away from Γ, VASP relaxed 16 defect structures with PBEsol, and then, with r²SCAN+rVV10, the best at each charge that the defect held. A relaxation stops, often at its first step in the second functional, once it is predicted to gain under 4 meV more in the first or 8 meV in the second, and that gain is counted. One that runs out of steps may have up to 50 meV left. The size correction (after Kumagai and Oba) uses a static permittivity of 7.6 to 8.2 by axis.", "VASP then ran HSE06 on six of the defect's structures and on the perfect cell, with the atoms held. Those are the states that were stable in r²SCAN or might become so, and the hybrid hasn't tested any other charge. The valence-band top is the perfect cell's highest level, moved by r²SCAN's step from its k-point to the true top, and the gap of 3.0 eV is HSE06's by our DFT code.", "Each charge's spin was chosen at a k-point that splits degenerate levels, and in PBEsol unless another came close there, so a higher one may be the true one. Only its likeliest places were calculated, so a lower one may have been missed. Only the nearest neighbours are listed, so longer bonds may be left out.", "The remaining notes are on the crystal's structure and ground state.", "The gap in r²SCAN+rVV10 is typically 20 to 30% too narrow, by our tests."], "caution": "Some of these results are doubtful; see the notes after them.", "values": {"host_band_gap_eV": 3.01, "stable_charges": [1, 0, -2], "transition_levels": [{"charges": "+1/0", "above_valence_band_eV": 0.45, "below_conduction_band_eV": 2.55}, {"charges": "0/-2", "above_valence_band_eV": 2.79, "below_conduction_band_eV": 0.22}]}, "structure": {"cell": {"a": 4.079, "b": 7.131, "c": 6.657}, "sites": [["Mg", "2a", 0, 0.0864, 0], ["Zn", "2a", 0, 0.4209, 0.499], ["Se", "2a", 0, 0.0958, 0.6168], ["Se", "2a", 0, 0.4262, 0.129]], "relaxed_in": "r²SCAN+rVV10", "starting_structure": "a calculated one from the Alexandria database"}, "ground_state": {"method": "r²SCAN+rVV10", "program": "our DFT code", "energy_above_hull_meV_per_atom": 27, "magnetic_order": "none"}, "notes_on_the_results": {"notes": ["As the Fermi level rises through the gap, the defect's charge goes from +1 to 0, then −2. (+1/0) lies 0.45 eV above the valence-band top and 2.55 eV below the conduction-band bottom. (0/−2) lies 2.79 eV above the valence-band top and 0.22 eV below the conduction-band bottom. It takes more than one electron at once (negative U), and there the charge −1 lies 0.31 eV higher.", "Counting from the valence-band top, the study from r²SCAN+rVV10's energies, in the same gap, has (+1/0) at 0.53 eV; (0/−2) at 2.72 eV.", "At a charge of −2, it has 3 Mg at 2.57 to 2.67 Å, 3 Zn at 2.65 to 2.72 Å and 3 Se at 3.07 Å. At a charge of 0, it has 1 Zn at 2.36 Å, 1 Se at 2.42 Å and 1 Mg at 2.64 Å, and one Se atom has moved 1.2 Å away from it. At a charge of +1, with one unpaired electron and 68% of the atoms' spin on two Se, it has 1 Se at 2.36 Å, 1 Zn at 2.43 Å and 1 Mg at 2.78 Å, and one Se atom has moved 1.2 Å away from it.", "That near the conduction-band bottom, and at so high a charge, (0/−2) may not lie in the gap at all, given the error of the correction for the cell's size.", "HSE06 often makes so wide a gap too narrow, by a few tenths of an eV or, in the widest, by over 2 eV, so levels may lie further from one edge or both than is given, and one just inside the true gap may be missed.", "Another form of this crystal is 3 meV per atom lower, so this one may be unstable to a distortion that this supercell can't hold."]}, "run_times": {"this_property": ["Our DFT code, r²SCAN single point, 2 runs (8 atoms): 9 s (54 k-points) and 15 s (192 k-points) on 4 vCPUs (AMD EPYC).", "Our DFT code, r²SCAN single point with band energies, 3 runs (8 atoms): from 8 s (54 k-points, bands at 4 k-points) to 15 s (108 k-points, bands at 4 k-points) on 4 vCPUs (AMD EPYC), summing to 37 s.", "Our DFT code, HSE06 single point (8 atoms, 54 k-points): 28 s on 16 vCPUs (AMD EPYC).", "Our DFT code, r²SCAN DFPT Γ-point phonons, permittivity and Born charges with their ground state (8 atoms, 90 k-points, further k-points of its own for the field's response): 63 s on 16 vCPUs (AMD EPYC).", "pydefect, finite-size charge corrections, 27 runs: 2 to 3 s each on 4 vCPUs (AMD EPYC), summing to 62 s.", "Its runs, timed or not, include those on the perfect crystal, and the semilocal search for the defect's structures."]}}